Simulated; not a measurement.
{"material": "Hf0.5Zr0.5O2 with Ba on 6.25% of the cation sites and compensating vacancies on 3.12% of the O sites, as a (001) film at 0% biaxial strain", "series": ["Hf0.5Zr0.5O2 with n Ba on cation sites and n anion vacancies, in a cell of 32 formula units, as a (001) film at 0% strain: the number n changes", "Hf0.5Zr0.5O2 with 2 X on cation sites and 2 anion vacancies, in a cell of 32 formula units, as a (001) film at 0% strain: the element X changes", "Fluorite oxides with 2 Ba on cation sites and 2 anion vacancies, in a cell of 32 formula units, as a (001) film at 0% strain: the host changes", "Hf0.5Zr0.5O2 with 2 Ba on cation sites and 2 anion vacancies, in a cell of 32 formula units, as a (001) film: the strain changes"], "method": "Plane-wave PAW DFT in our DFT code, with static nuclei, in a neutral periodic cell of 32 formula units, Hf15Zr15Ba2O62. Structures were searched with the learned potential PET-MAD, which also proposed the steps, and relaxed on r²SCAN+rVV10's forces at the k-point (¼, ¼, ¼). Values in r²SCAN, PBEsol and LDA are each relaxed again in that functional, on its own lattice, and HSE06's are single points on the r²SCAN+rVV10 structures. Energies, gaps and charges are taken on four k-points that include Γ, after a search for lower electronic states, which also tries spin in the main method, and in the others if the gap is narrow. A gap is between the last filled and the first empty level there, a defect's included. The smooth cutoff is centred at 570 eV, or 510 eV in HSE06. The film is a bulk cell with no surfaces, whose plane is held at this strain from the same composition's stress-free polar phase (positive is tensile). It can stretch and shear out of that plane. The polar phase's long axis is a, its polar and spacer layers alternate along b, and its polar axis is c. Space groups are those of the pure oxides. The starting state was tested for a plateau by relaxing its atoms further, towards 0.001 eV/Å, and then its cell if they moved, and any fall of over 0.5 meV per formula unit was kept. The reversed states and any minimum on a route weren't tested so. The cations are in one fixed quasi-random arrangement. Coordinations are Hoppe's effective ones, with their weighted bond lengths. The dopants' and vacancies' sites aren't searched again in the reversed state, so it can differ in energy. Uniform reversal is a climbing elastic band on which the rows of anions along c are held in step, as is the ions' net shift along a and b. The atoms are otherwise free. A barrier is its top over the starting state. That top wasn't tested for a second unstable direction, so a lower way may lie beside it. The polarisation is half the charge that a reversal moves along c, by Berry phases. Those phases, and the images' and the reversed state's energies, are at (¼, ¼, ¼). The steepest slope is the field along c at which the band's own path would run downhill throughout. Nothing is relaxed in a field, so it only estimates the intrinsic coercive field. Real films switch by nuclei and moving walls, at lower fields. The free path holds no atoms, and its barrier depends on the cell's size. It was searched with PET-MAD, on which its way between the saddles rests. The other methods have only the saddle that is highest in the main one.", "known_errors": ["The checks against measurements give mean differences, for r²SCAN+rVV10 unless another method is named. Our marks were set beforehand. A value's is in brackets, and changes between compositions or stresses have to be within 50% of their size, with 80% going the right way.", "The polarisation by the tetragonal route, against spontaneous ones inferred from Y-doped HfO2 films: 12% off on 3 values (mark 20%). This met our marks.", "That polarisation, against √3 times the remanent one of (111) HfO2 films with Ce, Y or Zr: 2.1 times as large on 5 values (mark 20%); the changes are 46% off; 2 of 2 go the right way. This missed our marks. A remanent value counts only the part of a film that is polar and switches.", "The steepest slope of a uniform reversal's energy against its polarisation, on the route where it's least, against the coercive fields along c of (111) HfO2 films with Ce, Y or Zr: 7.7 times as large on 5 values (mark 50%). This missed our marks. Films switch by nuclei and moving walls.", "Barriers have no measured values. Other dopants weren't checked, nor the effects of vacancies or strain.", "VASP's r²SCAN+rVV10 differs by 4% on 22 barriers (of 74 meV per formula unit on average).", "In undoped crystals, on 24 barriers (of 106 meV per formula unit on average), the differences from the RPA are 5% for r²SCAN+rVV10, 7% for r²SCAN, 5% for PBEsol, 9% for LDA and 12% for HSE06.", "The free path is searched twice, the second time harder, and the lower sound one is kept. ", "Our DFT code warns that the Berry phases' mesh is coarse, but 2×2×4 k-points changed 15 polarisations by 0.3% at most.", "Another quasi-random arrangement of the dopants changed 48 uniform barriers by 11% on average, and 37 meV per formula unit at most."], "starting_state": {"r²SCAN+rVV10": {"a_b_c_A": [5.297, 5.035, 5.121], "angles_deg": [90.1, 90.1, 90.0], "volume_per_cation_site_A3": 34.15, "by_element": {"Ba": {"coordination": 6.8, "bond_A": 2.607, "bader_charge_e": 1.53}, "Hf": {"coordination": 6.6, "bond_A": 2.127, "bader_charge_e": 2.72}, "Zr": {"coordination": 6.4, "bond_A": 2.138, "bader_charge_e": 2.67}, "O": {"coordination": 3.2, "bond_A": 2.133, "bader_charge_e": -1.35}}, "mean_anion_shifts_from_fluorite_A": {"tetragonal_along_a": 0.355, "polar_along_c": 0.295, "antipolar_along_c": 0.295}, "mean_stress_in_the_plane_GPa": 0.0}, "gap_eV": {"r²SCAN+rVV10": 4.25, "HSE06": 5.32}}, "uniform_reversal": {"by the tetragonal structure": {"motion": "The threefold oxygens go back through their fluorite sites, and the same layers end polar.", "no_band_to_a_reversed_state": "In r²SCAN+rVV10 the reversed state relaxed to a structure nearer to the tetragonal phase. It ended 0.40 Å rms from the pure tetragonal phase, with 5 atoms over 0.7 Å from its sites, and 22% of the way to the antipolar phase.", "r²SCAN+rVV10": {"tetragonal_minimum": "a distorted one, in which only 31% of the Hf and Zr that could have eight bonds keep them", "anions'_mean_travel_against_the_cations_A": 0.236, "effective_charge_of_an_anion_over_that_travel_e": -1.95, "images": {"charge_switched_uC_per_cm2": [0.0, 5.7, 13.0, 22.6, 34.0, 37.8, 41.9], "energy_meV_per_formula_unit": [0.0, 6.7, 19.8, 34.8, 41.8, 40.4, 37.7], "largest_force_left_eV_per_A": 0.04}}, "top": {"r²SCAN+rVV10": {"a_b_c_A": [5.297, 5.035, 5.135], "angles_deg": [91.1, 91.1, 90.0], "volume_per_cation_site_A3": 34.22, "by_element": {"Ba": {"coordination": 7.6, "bond_A": 2.606, "bader_charge_e": 1.53}, "Hf": {"coordination": 6.3, "bond_A": 2.115, "bader_charge_e": 2.72}, "Zr": {"coordination": 6.3, "bond_A": 2.139, "bader_charge_e": 2.68}, "O": {"coordination": 3.2, "bond_A": 2.131, "bader_charge_e": -1.36}}, "mean_anion_shifts_from_fluorite_A": {"tetragonal_along_a": 0.301, "polar_along_c": 0.103, "antipolar_along_c": 0.116}, "mean_stress_in_the_plane_GPa": -1.1}, "gap_eV": {"r²SCAN+rVV10": 4.38, "HSE06": 5.5}}}, "with the layers changing roles": {"motion": "The spacer layers turn polar as the polar ones turn into spacers. Halfway is the Pbcn structure, or the tetragonal one where the antipolar shift vanishes.", "no_band_to_a_reversed_state": "In r²SCAN+rVV10 the reversed state relaxed to a structure nearer to the tetragonal phase. It ended 0.35 Å rms from the pure tetragonal phase, with 3 atoms over 0.7 Å from its sites, and 25% of the way to the polar phase."}, "across the cation planes": {"motion": "The threefold oxygens go on through a plane of cations, by the Pbcm structure. That moves charge the opposite way to the other two routes.", "barrier_meV_per_formula_unit": {"r²SCAN+rVV10": 128.0, "r²SCAN": 136.6, "PBEsol": 128.0, "LDA": 127.5, "HSE06": 149.2}, "polarisation_uC_per_cm2": {"r²SCAN+rVV10": 60.0, "r²SCAN": 61.8, "PBEsol": 60.6, "LDA": 60.0}, "steepest_slope_as_a_field_there_and_back_MV_per_cm": {"r²SCAN+rVV10": [16.5, 16.8], "r²SCAN": [17.0, 17.4], "PBEsol": [16.8, 17.2], "LDA": [17.4, 17.8]}, "reversed_state's_energy_meV_per_formula_unit": {"r²SCAN+rVV10": 0.1, "r²SCAN": 0.2, "PBEsol": 0.1, "LDA": -0.2}, "r²SCAN+rVV10": {"anions'_mean_travel_against_the_cations_A": 0.646, "effective_charge_of_an_anion_over_that_travel_e": -2.04, "images": {"charge_switched_uC_per_cm2": [0.0, 6.9, 16.4, 28.4, 43.2, 60.0, 76.5, 90.7, 102.6, 112.6, 120.0], "energy_meV_per_formula_unit": [0.0, 7.0, 34.6, 75.7, 113.3, 128.0, 114.6, 79.1, 37.1, 8.0, 0.1], "largest_force_left_eV_per_A": 0.04}}, "top": {"r²SCAN+rVV10": {"a_b_c_A": [5.297, 5.035, 5.05], "volume_per_cation_site_A3": 33.67, "by_element": {"Ba": {"coordination": 7.4, "bond_A": 2.642, "bader_charge_e": 1.53}, "Hf": {"coordination": 6.1, "bond_A": 2.112, "bader_charge_e": 2.71}, "Zr": {"coordination": 6.1, "bond_A": 2.129, "bader_charge_e": 2.66}, "O": {"coordination": 3.0, "bond_A": 2.114, "bader_charge_e": -1.35}}, "mean_anion_shifts_from_fluorite_A": {"tetragonal_along_a": 0.344, "polar_along_c": 0.609, "antipolar_along_c": 0.609}, "mean_stress_in_the_plane_GPa": 0.5}, "gap_eV": {"r²SCAN+rVV10": 4.06, "HSE06": 5.1}}}}, "lowest_free_path_found": {"search": "PET-MAD relaxed 2 paths, towards 1 reversed state. The one that was kept, by its r²SCAN+rVV10 top, began as the route across the cation planes, taken by single rows of oxygen. It has 8 high summits in PET-MAD, of which r²SCAN+rVV10 refined 2.", "barrier_meV_per_formula_unit": {"r²SCAN+rVV10": 24.1, "r²SCAN": 29.4, "PBEsol": 25.9, "LDA": 23.5, "HSE06": 33.4}, "PET-MAD": {"deepest_well_on_the_way_under_both_polar_states_meV_per_formula_unit": 22}, "r²SCAN+rVV10": {"barrier_eV_per_cell": 0.77, "barrier_over_the_lowest_uniform_one": 0.19, "rows_of_oxygen_at_the_top": {"under a fifth of the way": 2, "on their way": 1, "over four fifths of the way": 5}}, "top": {"r²SCAN+rVV10": {"a_b_c_A": [5.297, 5.035, 5.104], "angles_deg": [89.7, 89.8, 90.0], "volume_per_cation_site_A3": 34.03, "by_element": {"Ba": {"coordination": 7.2, "bond_A": 2.634, "bader_charge_e": 1.54}, "Hf": {"coordination": 6.5, "bond_A": 2.124, "bader_charge_e": 2.71}, "Zr": {"coordination": 6.5, "bond_A": 2.149, "bader_charge_e": 2.68}, "O": {"coordination": 3.2, "bond_A": 2.135, "bader_charge_e": -1.35}}, "mean_anion_shifts_from_fluorite_A": {"tetragonal_along_a": 0.343, "polar_along_c": 0.742, "antipolar_along_c": 0.74}, "mean_stress_in_the_plane_GPa": 2.0}, "gap_eV": {"r²SCAN+rVV10": 4.34, "HSE06": 5.45}}}, "changes": {"from": "Hf0.5Zr0.5O2 with Ba on 6.25% of the cation sites and compensating vacancies on 3.12% of the O sites, stress-free", "the barrier to uniform reversal across the cation planes, in meV per formula unit": {"r²SCAN+rVV10": 2.6, "r²SCAN": 2.8, "PBEsol": 2.6, "LDA": 2.6, "HSE06": 1.9, "methods_agree_on_the_sign": "too close to tell"}, "the barrier on the lowest free path found, in meV per formula unit": {"r²SCAN+rVV10": 1.9, "r²SCAN": 2.1, "PBEsol": 1.8, "LDA": 1.6, "HSE06": 0.3, "methods_agree_on_the_sign": "too close to tell", "note": "The other case's record lists a doubt on this."}, "the polarisation that reverses across the cation planes, in μC/cm²": {"r²SCAN+rVV10": 0.0, "r²SCAN": 0.1, "PBEsol": 0.0, "LDA": 0.0, "methods_agree_on_the_sign": "too close to tell"}}, "r²SCAN+rVV10_structure_at_the_top_across_the_cation_planes": {"cell_A": [[10.594, 0.0, 0.0], [0.0, 10.07, 0.0], [-0.01, -0.008, 10.101]], "fractional_positions": {"Ba": "0.9935 0.9719 0.9827; 0.2560 0.4720 0.2265", "Hf": "0.0187 0.0071 0.4796; 0.9823 0.2408 0.7232; 0.0202 0.5080 0.4745; 0.9947 0.7353 0.2406; 0.2661 0.2374 0.4979; 0.2677 0.7408 0.4839; 0.4979 0.2419 0.2304; 0.4899 0.2318 0.7228; 0.5097 0.5189 0.9867; 0.5128 0.5186 0.4770; 0.4839 0.7452 0.2330; 0.7379 0.0197 0.7298; 0.7654 0.2449 0.9760; 0.7675 0.2488 0.4787; 0.7514 0.7401 0.9785", "Zr": "0.9804 0.2466 0.2442; 0.0128 0.5236 0.9732; 0.9843 0.7367 0.7110; 0.2364 0.0233 0.2367; 0.2298 0.0071 0.7326; 0.2549 0.2347 0.9692; 0.2321 0.5056 0.7274; 0.2694 0.7462 0.9655; 0.5134 0.0166 0.9780; 0.5202 0.0097 0.4773; 0.4832 0.7487 0.7295; 0.7400 0.0177 0.2234; 0.7371 0.5158 0.2316; 0.7290 0.5083 0.7285; 0.7610 0.7345 0.4850", "O": "0.1367 0.1778 0.1165; 0.1312 0.1609 0.3609; 0.1207 0.1456 0.6045; 0.1229 0.1582 0.8444; 0.0295 0.4347 0.2524; 0.1905 0.4184 0.4886; 0.0512 0.4269 0.7171; 0.1869 0.4251 0.9486; 0.1114 0.6810 0.0931; 0.1259 0.6579 0.3639; 0.1292 0.6446 0.6025; 0.1189 0.6607 0.8490; 0.0618 0.9252 0.2616; 0.1987 0.9273 0.4901; 0.0574 0.9200 0.7167; 0.2196 0.9340 0.9537; 0.3781 0.1080 0.1062; 0.3749 0.1170 0.3522; 0.3804 0.0988 0.6027; 0.3800 0.1146 0.8520; 0.4299 0.3409 0.4378; 0.3118 0.3224 0.7062; 0.4181 0.3462 0.0367; 0.3853 0.6328 0.0974; 0.3882 0.6236 0.3615; 0.3756 0.5981 0.6051; 0.3745 0.5949 0.8535; 0.3161 0.8451 0.2394; 0.4460 0.8312 0.4992; 0.3029 0.8202 0.7286; 0.4536 0.8324 0.9499; 0.6248 0.1573 0.1056; 0.6275 0.1536 0.3547; 0.6264 0.1527 0.6003; 0.6209 0.1553 0.8555; 0.5529 0.4353 0.2297; 0.6868 0.4292 0.4854; 0.5529 0.4179 0.7273; 0.6834 0.4253 0.9763; 0.6242 0.6567 0.1030; 0.6292 0.6554 0.3524; 0.6241 0.6515 0.6076; 0.6221 0.6502 0.8549; 0.5639 0.9272 0.2339; 0.6971 0.9209 0.4772; 0.5630 0.9301 0.7225; 0.6974 0.9340 0.9809; 0.8647 0.1334 0.1116; 0.8766 0.0966 0.3564; 0.8750 0.0981 0.6015; 0.8616 0.1234 0.8462; 0.7957 0.3316 0.2616; 0.9459 0.3227 0.4792; 0.8037 0.3298 0.7063; 0.9322 0.3461 0.9690; 0.8714 0.6088 0.1029; 0.8719 0.6136 0.3562; 0.8714 0.5970 0.6044; 0.8738 0.6161 0.8566; 0.8325 0.8446 0.1748; 0.9391 0.8245 0.4984; 0.8172 0.8402 0.7675"}}, "run_times": ["tighter r²SCAN+rVV10 relaxations of the phases in our DFT code, 6 runs (94 atoms): 62 to 125 s each on 8 vCPUs (AMD EPYC 9755, Intel Xeon).", "one route's r²SCAN+rVV10 relaxations and elastic bands in our DFT code, with starts and steps from PET-MAD, 3 runs (94 atoms): 632 to 949 s each on 8 vCPUs (AMD EPYC 9755).", "a search for paths with PET-MAD, and its r²SCAN+rVV10 saddles in our DFT code, 2 runs (94 atoms): 732 to 779 s each on 16 vCPUs (AMD EPYC 9755, Intel Xeon 6975P-C).", "r²SCAN+rVV10 single points in our DFT code, with a search for lower electronic states and Bader charges (94 atoms): 1,848 s on 8 vCPUs (AMD EPYC 9755).", "the phases, bands and saddle relaxed again in r²SCAN, in our DFT code, with steps from PET-MAD (94 atoms): 1,188 s on 8 vCPUs (AMD EPYC 9755).", "tighter r²SCAN relaxations of the phases in our DFT code (94 atoms): 298 s on 8 vCPUs (AMD EPYC 9755).", "r²SCAN single points in our DFT code, with a search for lower electronic states (94 atoms): 637 s on 8 vCPUs (AMD EPYC 9755).", "the phases, bands and saddle relaxed again in PBEsol, in our DFT code, with steps from PET-MAD (94 atoms): 754 s on 8 vCPUs (AMD EPYC 9755).", "tighter PBEsol relaxations of the phases in our DFT code (94 atoms): 244 s on 8 vCPUs (AMD EPYC 9755).", "PBEsol single points in our DFT code, with a search for lower electronic states (94 atoms): 152 s on 8 vCPUs (AMD EPYC 9755).", "the phases, bands and saddle relaxed again in LDA, in our DFT code, with steps from PET-MAD (94 atoms): 762 s on 8 vCPUs (AMD EPYC 9755).", "tighter LDA relaxations of the phases in our DFT code (94 atoms): 293 s on 8 vCPUs (AMD EPYC 9755).", "LDA single points in our DFT code, with a search for lower electronic states (94 atoms): 212 s on 8 vCPUs (AMD EPYC 9755).", "HSE06 single points in our DFT code, with a search for lower electronic states, 2 runs (94 atoms): 14 to 66 s each on one H100.", "r²SCAN+rVV10 single points in our DFT code, with a search for lower electronic states and Berry phases (94 atoms): 1,104 s on 8 vCPUs (AMD EPYC 9755).", "r²SCAN single points in our DFT code, with a search for lower electronic states and Berry phases (94 atoms): 920 s on 8 vCPUs (AMD EPYC 9755).", "PBEsol single points in our DFT code, with a search for lower electronic states and Berry phases (94 atoms): 163 s on 8 vCPUs (AMD EPYC 9755).", "LDA single points in our DFT code, with a search for lower electronic states and Berry phases (94 atoms): 152 s on 8 vCPUs (AMD EPYC 9755)."]}